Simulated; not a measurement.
{"formula": "Cs3La2CeSe6", "space_group": "C2/m", "property": "Bader charges", "method": {"name": "r²SCAN+rVV10, with Bader's analysis of the density", "program": "our DFT code", "known_error": "In our tests on over 100 crystals, our DFT code's and VASP's mean charges of an element differed by 0.01 e in the median, and by about 0.3 e at most, in perchlorates, where our DFT code's match a calculation with all the electrons."}, "notes": ["A Bader charge is not an oxidation state: in a salt it's usually smaller, and in an alloy it also counts how the atoms share the space.", "Our own script averages the atoms' charges, and gives any maximum of the density on a bond between two like atoms of a non-metal or metalloid to those atoms.", "The remaining notes are on the crystal's structure and ground state.", "r²SCAN leaves the 4f electron of trivalent Ce at the Fermi level, which can make an insulator a metal. A partly filled 4f shell has several states in r²SCAN, and a calculation can end in one that is up to 0.1 eV per atom above the lowest.", "r²SCAN+rVV10 can choose the wrong magnetic order, or give one to a crystal that really has none."], "caution": "The crystal's structure or ground state is in some doubt; see the notes after the results.", "structure": {"cell": {"a": 7.688, "b": 13.317, "c": 8.702, "beta": 107.13}, "sites": [["Cs", "2a", 0, 0, 0], ["Cs", "4g", 0, 0.3328, 0], ["La", "4h", 0, 0.1666, 0.5], ["Ce", "2d", 0, 0.5, 0.5], ["Se", "4i", 0.2336, 0, 0.6928], ["Se", "8j", 0.2295, 0.3346, 0.6926]], "relaxed_in": "r²SCAN+rVV10", "starting_structure": "a calculated one from the Alexandria database"}, "values": {"mean_charges_e": {"Cs": 0.77, "La": 1.86, "Ce": 1.82, "Se": -1.31}, "mean_basin_volumes_Å3": {"Cs": 39.1, "La": 22.6, "Ce": 21.8, "Se": 40.3}}, "ground_state": {"method": "r²SCAN+rVV10", "program": "our DFT code", "energy_above_hull_meV_per_atom": 0, "magnetic_order": "ferromagnetic", "kind_of_order_is_decided_in_this_method": false}, "notes_on_the_results": {"notes": ["The remaining notes are on the crystal's structure and ground state.", "The magnetic order is undecided, since the lowest states are too close to rank with confidence. The spins lie 7.7 Å or more apart and hardly couple, so they would be paramagnetic at all but the lowest temperatures.", "Beside the open 4f shell of trivalent Ce, the gap in r²SCAN+rVV10 usually opens at the 4f levels, and one of this size was typically a third of HSE06's in our tests."]}, "run_times": {"this_property": ["Our DFT code, r²SCAN+rVV10 single point with Bader charges (12 atoms, 100 k-points, spin-polarised): 51 s on 16 vCPUs (Intel Xeon)."]}}